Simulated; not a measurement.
{"formula": "Ba3Ag11", "space_group": "Immm", "property": "orbital make-up of the electronic states", "method": {"name": "r²SCAN, with Löwdin's projections of the states", "program": "our DFT code", "known_error": "In our tests on 61 crystals, our DFT code and VASP agreed within 0.05 eV on a centre and 1 point on a share nine times in ten, but another choice of orbitals often changes a share by 10 to 60% of itself, and typically moves a centre by 0.1 eV, or by 0.3 for an early metal's d and 0.7 for a metal's p."}, "notes": ["Our DFT code projects the states on free atoms' orbitals, made orthogonal by Löwdin's method, and our own script averages over energy, so counts and shares are approximate.", "A shell's centre is the mean energy of the middle 80% of its filled states, over all its element's atoms, and its marks are the means around their 10% and 90% points. Its count includes its share of the bonds, so a formally empty shell has one too.", "Energies are from the Fermi level, and states are counted down to −12 eV, or −17 for Ba 5p. A shell may have gaps between its marks, so its centre is a mean and needn't be a level. Weight in a distant band can pull a mark far out, and the centre too.", "Densities of states are of both spins, and are converged to about 5%, except beside narrow peaks and in dips. Those at the Fermi level are averaged over about 0.1 eV, so beside a steep edge they take in its tail.", "The empty d shell of Ba is projected on for the shares, and not for the counts.", "The d shell of Ba is wide enough to take in part of the neighbours' states, so its weight at the Fermi level can be too high.", "These states are calculated without spin–orbit coupling, which would split Ba 5p."], "caution": "Some of these results are doubtful; see the notes after them.", "structure": {"cell": {"a": 4.757, "b": 10.166, "c": 14.067}, "sites": [["Ba", "2a", 0, 0, 0], ["Ba", "4i", 0, 0, 0.3072], ["Ag", "2d", 0.5, 0, 0.5], ["Ag", "4h", 0, 0.2103, 0.5], ["Ag", "8l", 0, 0.2791, 0.1205], ["Ag", "8l", 0, 0.3543, 0.3262]], "relaxed_in": "r²SCAN", "starting_structure": "a calculated one from the Alexandria database"}, "values": {"filled_shells": {"Ba 5p": {"electrons_per_atom": 6.0, "centre_eV": -13.89, "lower_mark_eV": -14.2, "upper_mark_eV": -13.7}, "Ag 4d": {"electrons_per_atom": 9.9, "centre_eV": -4.74, "lower_mark_eV": -5.7, "upper_mark_eV": -3.8}}, "states_at_the_fermi_level_per_eV_per_atom": 0.31, "mean_states_per_eV_per_atom_in_ranges_from_the_fermi_level": {"−1.5 to 0 eV": 0.31, "−0.3 to 0 eV": 0.31, "0 to 0.3 eV": 0.31, "0 to 1.5 eV": 0.46}, "shares_at_the_fermi_level_percent": {"Ba 5d": 37, "Ag 4d": 7, "the rest": 56}, "states_at_the_fermi_level_per_eV_per_atom_of_its_element": {"Ba 5d": 0.55, "Ag 4d": 0.028}}, "ground_state": {"method": "r²SCAN", "program": "our DFT code", "energy_above_hull_meV_per_atom": 21, "magnetic_order": "none"}, "notes_on_the_results": {"notes": ["Within 1.5 eV of the Fermi level the density of states, per eV and atom and averaged over about 0.1 eV, is highest (0.66) at +1.10 eV. Within 1.5 eV of the Fermi level it is lowest (0.18) at −1.30 eV.", "The rest of the states lies in shells that aren't named, such as most elements' outer s, or in no orbital, as between the atoms. At the Fermi level it is so large that the named shells are a poor description. Most metals' empty p shells aren't projected on, so their neighbours' counts and shares take in part of that weight."]}, "run_times": {"this_property": ["Our DFT code, r²SCAN single point with density of states, 2 runs (14 atoms, 8×8×8 k-mesh, 15×15×15 k-mesh for the density of states): 2.3 to 2.7 min each on 16 vCPUs (AMD EPYC).", "Of these, the runs added for the analysis of the shells (methods run: r²SCAN) used 43 vCPU-minutes.", "Of these, the runs added for the analysis of the Fermi level (methods run: r²SCAN) used 37 vCPU-minutes.", "A calculation may also rest on runs that weren't added for it."]}}